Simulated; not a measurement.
{"formula": "La6AgGa2", "space_group": "Immm", "property": "magnetic ground state among collinear orders", "method": {"name": "r²SCAN", "program": "dft", "known_error": "On metals with no moment on V to Ni or in an f shell in our tests, it told rightly whether a magnet has a net moment or is an antiferromagnet in 4 of 7, gave moments to 7 of 18 that have no magnetic order, and made weak magnets' moments several times too large. Its competing phases and elements may have used any of our builds. Put on one zero, their energies agreed within 0.13 meV per atom in nine of ten, but about one magnetic run in fifty ended in another state."}, "notes": ["The moments are spins alone, and a site's is that within a sphere whose radius is about 0.4 of its atom's shortest bond.", "A label such as La1 counts that element's sites, in the structure's order.", "The polarisation is averaged over about 0.1 eV."], "caution": "Some of these results are doubtful; see the notes after them.", "structure": {"cell": {"a": 10.215, "b": 10.331, "c": 10.789}, "sites": [["La", "8l", 0, 0.2971, 0.3296], ["La", "8m", 0.1936, 0, 0.2562], ["La", "8n", 0.1685, 0.2668, 0], ["Ag", "2a", 0, 0, 0], ["Ag", "2c", 0.5, 0.5, 0], ["Ga", "4e", 0.354, 0, 0], ["Ga", "4j", 0.5, 0, 0.3812]], "relaxed_in": "r²SCAN", "starting_structure": "a calculated one from the Alexandria database"}, "values": {"magnetic_order": "ferromagnetic", "kind_of_order_is_decided_in_this_method": false, "net_moment_μB_per_formula_unit": 1.13, "magnetisation_T": 0.046, "site_moments_μB": {"La1": 0.09, "La2": 0.07, "La3": 0.05, "Ag2": 0.05}, "spin_polarisation_at_fermi_level_percent": 20, "list_of_orders": [{"order": "parallel spins", "energy_meV_per_magnetic_atom": 0}, {"order": "no moments", "energy_meV_per_magnetic_atom": 3.0}]}, "ground_state": {"method": "r²SCAN", "program": "dft", "energy_above_hull_meV_per_atom": 49}, "notes_on_the_results": {"notes": ["By their coarse meshes of k-points, the list's energies can be several meV off.", "The magnetic order is undecided, since the lowest states are too close to rank with confidence. One of them has no moments, and the values are for another. DFT often gives a metal weak moments that the real one lacks, so this one's may not be real.", "No state is clearly lower than this one, of those found from eight collinear starts. The list's distances and energies, per magnetic atom, are from rougher runs with fewer k-points, on the structure relaxed from parallel spins. With the full k-points, and relaxed only where that promised a gain, the best other state lies 3.2 meV per magnetic atom higher. One rougher run, whose opposed spins are slight within the atomic spheres, ended 0.9 meV per magnetic atom above parallel spins, and isn't counted among the other states. The atoms that count as magnetic here are all of the La and half of the Ag."]}}